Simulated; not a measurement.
{"formula": "La2V2N5", "space_group": "P1", "property": "relaxed structure and formation energy", "method": {"name": "r²SCAN", "program": "dft", "known_error": "On compounds other than oxides and halides in our tests, it missed measured formation enthalpies by 0.06 eV per atom and volumes by 1.6% on average. Its competing phases and elements may have used any of our builds. Put on one zero, their energies agreed within 0.13 meV per atom in nine of ten, but about one magnetic run in fifty ended in another state."}, "notes": ["The hull is built from a list of measured and predicted phases of these elements, in the same method. Most of those were relaxed by a learned potential and then loosely by DFT, which in a few left the potential's cell as it was.", "In our tests the cohesive energies of 22 transition metals missed by 0.4 eV per atom on average, and a compound carries its elements' errors in proportion.", "A label such as La1 counts that element's sites, in the structure's order.", "The formation energy is relative to double hcp La, bcc V and N₂ molecules.", "Our list of phases has no other structure of this formula, so none was compared.", "Its gap is called direct or indirect in the zone of the magnetic cell, which is twice as large as the crystal's primitive cell and folds its bands.", "r²SCAN can choose the wrong magnetic order, or give one to a crystal that really has none."], "caution": "Some of these results are doubtful; see the notes after them.", "structure": {"cell": {"a": 5.506, "b": 5.745, "c": 8.791, "alpha": 108.98, "beta": 108.02, "gamma": 90.02}, "sites": [["La", "1a", 0, 0, 0], ["La", "1a", 0.2299, 0.2492, 0.4429], ["La", "1a", 0.4988, 0.5353, 0], ["La", "1a", 0.7309, 0.7268, 0.4437], ["V", "1a", 0.1432, 0.6409, 0.2475], ["V", "1a", 0.3271, 0.9493, 0.713], ["V", "1a", 0.6419, 0.1395, 0.2443], ["V", "1a", 0.8258, 0.2979, 0.7108], ["N", "1a", 0.0092, 0.0342, 0.7201], ["N", "1a", 0.2495, 0.7204, 0.4956], ["N", "1a", 0.3283, 0.3775, 0.2047], ["N", "1a", 0.3564, 0.8886, 0.2324], ["N", "1a", 0.4766, 0.8878, 0.8967], ["N", "1a", 0.5085, 0.2217, 0.7204], ["N", "1a", 0.7471, 0.3067, 0.4933], ["N", "1a", 0.8292, 0.3627, 0.2051], ["N", "1a", 0.8575, 0.8769, 0.2327], ["N", "1a", 0.9768, 0.5462, 0.8903]], "relaxed_in": "r²SCAN", "before_relaxation": {"source": "a calculated one from the Alexandria database", "space_group": "Ima2", "cell": {"a": 15.488, "b": 5.73, "c": 5.528}, "sites": [["La", "8c", 0.1095, 0.0153, 0], ["V", "4a", 0, 0, 0.4976], ["V", "4b", 0.25, 0.5749, 0.0392], ["N", "4b", 0.25, 0.6531, 0.3619], ["N", "8c", 0.0076, 0.7493, 0.2541], ["N", "8c", 0.1452, 0.0571, 0.4965]]}}, "values": {"formation_energy_eV_per_atom": -1.439, "energy_above_hull_meV_per_atom": 11, "cohesive_energy_eV_per_atom": 6.01, "band_gap_eV": 0.43, "gap_is_direct": false, "least_direct_gap_eV": 0.51, "density_g_per_cm3": 6.01, "volume_Å3_per_atom": 13.81, "magnetic_order": "antiferromagnetic", "kind_of_order_is_decided_in_this_method": false, "net_moment_μB_per_formula_unit": 0.0, "dimensions_of_bonding": 3, "is_polar": true, "nearest_neighbours_Å": {"V–N": 1.71, "La–N": 2.46}, "neighbours": {"La1": "8 N at 2.46 to 3.04 Å, 7 V at 3.26 to 3.73 Å and 3 La (1 at 3.48, 1 at 3.83 and 1 at 3.84 Å) [2 more N at 3.56 to 3.59 Å]", "La2 and La4": "8 N at 2.50 to 2.83 Å, 8 V at 3.11 to 3.89 Å and 3 La at 3.48 to 3.89 Å [1 more N at 3.21 to 3.22 Å]", "La3": "8 N (7 at 2.46 to 2.74 and 1 at 3.08 Å), 7 V at 3.27 to 3.74 Å and 3 La (1 at 3.49, 1 at 3.83 and 1 at 3.84 Å) [2 more N at 3.52 to 3.59 Å]", "V1 and V3": "5 N at 1.83 to 2.22 Å and 8 La at 3.11 to 3.56 Å [1 more N at 2.77 to 2.85 Å]", "V2 and V4": "4 N at 1.71 to 1.85 Å, 6 La at 3.28 to 3.74 Å and 2 V at 3.41 Å [VN₄ tetrahedron, angles 102 to 124°; 1 more V at 3.69 to 3.70 Å]", "N1 and N6": "2 V at 1.83 Å (137° apart) and 2 La at 2.50 to 2.55 Å", "N2 and N7": "2 V at 1.84 to 1.97 Å (150 to 151° apart) and 3 La at 2.59 to 2.83 Å", "N3 and N8": "2 V (1 at 1.83 and 1 at 2.21 to 2.22 Å) (160° apart) and 4 La at 2.58 to 2.78 Å", "N4 and N9": "2 V at 1.91 to 2.09 Å (170° apart) and 4 La at 2.55 to 2.71 Å", "N5": "1 V at 1.72 Å and 3 La (1 at 2.46, 1 at 2.75 and 1 at 3.04 Å)", "N10": "1 V at 1.71 Å and 3 La (1 at 2.46, 1 at 2.74 and 1 at 3.08 Å)"}, "lowest_mixture_of_other_formulas": [{"formula": "La3V2N6", "space_group": "I4/mmm", "share_of_atoms": 0.815, "formation_energy_eV_per_atom": -1.533, "structure_is_from": "the Materials Project"}, {"formula": "VN", "space_group": "P-6m2", "share_of_atoms": 0.148, "formation_energy_eV_per_atom": -1.355, "structure_is_from": "the Materials Project"}, {"formula": "N2", "space_group": "Pa-3", "share_of_atoms": 0.037, "formation_energy_eV_per_atom": -0.016, "structure_is_from": "the Materials Project"}], "energy_above_that_mixture_meV_per_atom": 11}, "notes_on_the_results": {"notes": ["DFT reaches this structure both by itself and after a learned potential has taken the relaxation's first steps. No distortion of lower symmetry was looked for, except any that an order of spins or orbitals brings, so the crystal may be unstable against one.", "The crystal's structure is within 0.1 Å of space group Cc.", "The crystal's relaxation began in space group Ima2 with 18 atoms in the primitive cell, and didn't keep that symmetry.", "Through their 8 N, La1 and La3 each share faces with 3 La, edges with 5 V, and corners with 9 La and 3 V. Through their 8 N, La2 and La4 each share faces with 3 La and 3 V, edges with 2 V, and corners with 9 La and 3 V. Through their 5 N, V1 and V3 each share faces with 3 La, edges with 5 La, and corners with 5 V (V–N–V 150 to 170°). Through their 4 N, V2 and V4 each share edges with 2 La, and corners with 6 La and 3 V (V–N–V 137 to 151°).", "The magnetic order is undecided, since the states that were compared may fill their orbitals differently.", "The pattern of the opposed spins is in doubt, since the order that was lowest in rougher runs seems to lack a change of structure by which the ground state gained.", "Against the structure on which the magnetic orders were first compared, the lowest one's relaxation strains the crystal by up to 2.0% and shifts atoms by up to 0.30 Å.", "An earlier run with moments ended about 10 meV per atom below the ground state that is given, in a state of the electrons that the final runs didn't find again. So the crystal's energy is probably too high by about that, and the differences between its magnetic orders are in doubt.", "Without a U, the gap in r²SCAN of a compound with moments on an open d shell can be several times too narrow."]}, "run_times": {"relaxation_and_ground_state": ["The learned potential PET-OMat, first guess at the structure, which DFT may not use (18 atoms): 10 s on 4 vCPUs (Intel Xeon).", "r²SCAN single point, 3 runs (18 atoms): from 19 s (144 k-points, light settings) to 28 s (36 k-points, spin-polarised) on 4 vCPUs (AMD EPYC), summing to 69 s.", "r²SCAN single point, 27 runs (spin-polarised): from 9 s (18 atoms, 144 k-points, light settings) to 3.4 min (36 atoms, 216 k-points) on 16 vCPUs (AMD EPYC), summing to 31 min.", "r²SCAN relaxation, 7 runs (spin-polarised): from 20 s (18 atoms, 64 k-points, 6 steps) to 7.8 min (36 atoms, 105 k-points, 21 steps) on 16 vCPUs (AMD EPYC), summing to 22 min.", "r²SCAN single point with band energies, 3 runs (36 atoms, 240 k-points, spin-polarised): from 2.4 min (bands at 15 k-points) to 4.1 min (bands at 153 k-points) on 16 vCPUs (AMD EPYC), summing to 9.2 min.", "Together these used 17 vCPU-hours."]}}